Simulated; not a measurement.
{"formula": "SrZrSi2O7", "space_group": "P2_1/c", "property": "large polarons", "method": {"name": "r²SCAN, by Fröhlich's model and Feynman's solution of it, from the band masses, the Born charges and the vibrations at Γ", "program": "dft", "known_error": "In our tests on six simple semiconductors and halides, the electrons' coupling lay within 20% of the value that follows from measurements in five (listed by Devreese, arXiv:cond-mat/0004497) and was half of it in CuCl (whose measured phonon we took from memory), and holes, edges of d or f bands and compounds of Pb, Bi or Po weren't tested."}, "notes": ["Masses are in electron masses, at the polar phonons' energy from each band edge, and α is the Fröhlich coupling. The model leaves out short-range forces, which can trap a carrier whatever its α.", "Here k is in the reciprocal vectors of the cell that is given.", "The remaining notes are on the crystal's structure and ground state.", "The gap in r²SCAN is typically 20 to 30% too narrow, by our tests."], "structure": {"cell": {"a": 7.782, "b": 8.085, "c": 10.087, "beta": 111.87}, "sites": [["Sr", "4e", 0.2168, 0.0181, 0.2052], ["Zr", "4e", 0.2437, 0.0112, 0.7543], ["Si", "4e", 0.1754, 0.7139, 0.9599], ["Si", "4e", 0.4353, 0.2477, 0.5421], ["O", "4e", 0.0251, 0.5921, 0.8498], ["O", "4e", 0.1317, 0.5944, 0.406], ["O", "4e", 0.196, 0.7053, 0.1251], ["O", "4e", 0.3103, 0.2301, 0.8752], ["O", "4e", 0.3285, 0.1345, 0.6176], ["O", "4e", 0.3678, 0.6553, 0.9384], ["O", "4e", 0.4884, 0.079, 0.1296]], "relaxed_in": "r²SCAN", "starting_structure": "a measured one from the Crystallography Open Database"}, "values": {"electron_frohlich_coupling": 8.93, "electron_polaron_binding_meV": null, "electron_polaron_mass_m_e": null, "hole_frohlich_coupling": 8.6, "hole_polaron_binding_meV": null, "hole_polaron_mass_m_e": null, "mean_longitudinal_polar_phonon_meV": 66}, "ground_state": {"method": "r²SCAN", "program": "dft", "energy_above_hull_meV_per_atom": 9, "magnetic_order": "none"}, "notes_on_the_results": {"notes": ["ε∞ is 3.08 and ε₀ is 10.6, and 1/ε∞ − 1/ε₀, as a mean over directions, is 0.231. The longitudinal polar modes that screen most lie between 28 and 136 meV. One mean stands for them only roughly.", "Electrons, at the zone-boundary point k = (0.5, 0, 0): the conductivity mass is 7.9, and α uses ⟨√m⟩² = 6.5. Summed over the polar modes, α is 8.93, and with a mean phonon of 66 meV the length √(ħ/2mω) is 3.0 Å. The polaron is bound by 749 meV, and its mass is 690. With the band's anisotropy, the coupling adds to the polaron's mass, to first order, as α = 10.77 would in a round band. By direction and band, the masses run from about 3.1 to 25 or more, so one mass stands for them only roughly. The polaron's binding and mass count as no value, since so strongly coupled a carrier may well trap itself and hop, which a large polaron's model doesn't describe. Many carriers would lie further from the edge than the band was followed, so the conductivity mass and the polaron's mass are rough. Another valley at the zone-boundary point k = (0.5, 0.5, −0.5), 0.07 eV further from the gap, is left out.", "Holes, at Γ: the conductivity mass is 6.3, and α uses ⟨√m⟩² = 6.0. Summed over the polar modes, α is 8.60, and with a mean phonon of 66 meV the length √(ħ/2mω) is 3.1 Å. The polaron is bound by 705 meV, and its mass is 500. With the band's anisotropy, the coupling adds to the polaron's mass, to first order, as α = 10.88 would in a round band. By direction and band, the masses run from about 2.1 to 38 or more, so one mass stands for them only roughly. The polaron's binding and mass count as no value, since so strongly coupled a carrier may well trap itself and hop, which a large polaron's model doesn't describe. Many carriers would lie further from the edge than the band was followed, so the conductivity mass and the polaron's mass are rough. At the zone-boundary point k = (0.5, 0, 0) the valence bands are within 0.02 eV of this edge, which a parabola with that conductivity mass wouldn't be, so the holes' values are rough.", "Each band within 0.12 eV of an edge is calculated out to 0.4 Å⁻¹ from it, and interpolated smoothly between the calculated directions. The conductivity mass is from the carriers' mean squared speed in those bands, by Boltzmann's weights. Their kT is set to two fifths of the phonons' energy, so that a parabolic band's current would be carried at that energy.", "For the coupling and the range of masses, a band is taken as a parabola in each direction, which understates α and the polaron's mass where it flattens further out. Where it doesn't reach the phonons' energy, the parabola is fitted where it comes nearest to that, and is rough. In the coupling, a split-off band counts by its Boltzmann factor at 300 K, or is left out if it's over 0.04 eV away and flat in some direction. A polaron's mass is the conductivity mass times the factor that Feynman's whole solution gives for the ellipsoid that best fits its band."]}, "run_times": {"this_property": ["r²SCAN DFPT Γ-point phonons, permittivity and Born charges with their ground state (44 atoms, 3×3×3 k-mesh, further k-points of its own for the field's response): 2.9 min on 16 vCPUs (AMD EPYC).", "r²SCAN single point with band energies, 5 runs (44 atoms, 3×3×3 k-mesh): from 10 s (bands at 6 k-points) to 52 s (bands at 105 k-points) on 16 vCPUs (AMD EPYC), summing to 2.3 min.", "Together these used 83 vCPU-minutes."]}}